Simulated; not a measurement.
{"material": "Pm-3m HoMg(110) on Pm-3m HfIr₃(110)", "family": "joints between two conductors", "design": {"substrate": "HfIr3", "film": "HoMg", "fit": 1}, "method": "One abrupt interface between two stoichiometric slabs in vacuum, at 0 K, with the film strained to the substrate. Indices are on the axes of each space group's standard setting. Each crystal was relaxed beforehand in r²SCAN+rVV10 in VASP. The learned potential PET-MAD ranked its faces and endings, and with D3 chose the arrangement, and but for magnetic metals and some other magnets set the film's thinning and inner displacements and each slab's far face, which DFT holds as they are. r²SCAN+rVV10 in our DFT code (PAW, 480 eV, dipole correction) relaxed up to 6 Å on each side of the interface, and the same atoms of each slab alone, for up to three pairs of endings. The values are those of the pair with the highest work of separation less the cost of its two cuts, which is the potential's less what the bare slabs gain in DFT.", "check_against_measurements": {"summary": "The works were compared with published values for 30 pairs. The 6 pairs of solid elements, whose values rest on estimated surface energies, were 0.27 J/m² off (root mean square), but the 24 of a metal on a carbide, nitride or boride, mostly measured as liquid drops and then raised by 28% (the median by which the solid metals' calculated surface energies exceed their liquids' measured surface tensions), were 1.3 J/m² too high on average, and their differences hardly beat predicting none (1.15 against 1.26 J/m²). The work functions of 41 faces, nearly all of elements, were 0.31 eV off, and 0.11 eV too low on average. Works between other compounds, and the distance, are unchecked. About a fifth of the library was added after this comparison: most of its magnets, ordered alloys and semimetals, every crystal of over 24 atoms, and those with Pr, Nd or a noble gas.", "properties": {"work of separation": {"bar": "missed, with an error in a change of 1.18 J/m², against a bar of 0.45 and 1.44 for predicting no change", "least_change_taken_as_resolved": "1.45 J/m²"}, "contact potential": {"bar": "missed, with an error in a change of 0.41 eV, against a bar of 0.30 and 0.82 for predicting no change", "least_change_taken_as_resolved": "0.45 eV"}}}, "known_limit": "Where our DFT code holds a lanthanide's 4f shell in the core, it uses pslibrary's PAW files with an added f projector. That projector was set by agreement with VASP, so a repeat in VASP isn't wholly independent.", "warnings": ["The 4f electrons of Ho are held in the core, as for a trivalent atom, by pslibrary's PAW files with an added f projector that was set by agreement with VASP.", "Nothing tests how far the two crystals would react in time, or whether this interface could be grown. Other faces, endings or oxygen contents can give very different values."], "substrate": {"formula": "HfIr3", "space_group": "Pm-3m", "lattice_lengths_A": [3.926, 3.926, 3.926], "face": "(110)", "cells_in_the_ending": 1, "outer_planes_before_relaxing": "Ir₂, HfIr at 1.4 Å, Ir₂ at 2.8 Å", "on_the_relaxed_bare_face": "each element's outermost atom lies at a depth of 0.0 Å for Ir and 1.3 Å for Hf", "bare_work_function_eV": 4.74}, "film": {"formula": "HoMg", "space_group": "Pm-3m", "lattice_lengths_A": [3.764, 3.764, 3.764], "face": "(110)", "cells_in_the_ending": 1, "outer_planes_before_relaxing": "HoMg, HoMg at 2.7 Å", "on_the_relaxed_bare_face": "each element's outermost atom lies at a depth of 0.0 Å for Mg and 0.2 Å for Ho", "note": "The lattice lengths are the unstrained crystal's, and the bare levels the strained film's.", "bare_work_function_eV": 3.57}, "fit": "1 cell of HoMg(110) on 1 of HfIr₃(110), with [001] along [001], in 21.8 Å² and 30 atoms; the film is strained by +4.3% and +4.3% in the plane and −2.0% along its normal", "values": {"work_of_separation_J_per_m2": 4.78, "shortest_distance_across_A": 2.62, "contact_potential_eV": -1.17}, "standard_errors": {}, "definitions": {"work_of_separation_J_per_m2": "The energy to part the interface into two relaxed slabs, with the film still strained.", "shortest_distance_across_A": "The shortest distance between an atom of the substrate and one of the film.", "contact_potential_eV": "The film's work function less the substrate's, on the bare faces that join."}, "search": ["the learned potential PET-MAD, with D3's dispersion, relaxed 32 placings of 2 pairs of endings, and has a work of separation of 4.85 J/m² for this one", "HfIr₃ ends, before relaxing and in one cell of its face, in Ir₂, HfIr at 1.4 Å, Ir₂ at 2.8 Å", "HoMg ends, before relaxing and in one cell of its face, in HoMg, HoMg at 2.7 Å", "the potential has no spin, and was given Y in place of Ho"], "other_endings": [], "bonding": "shortest distance across 2.62 Å (Mg–Ir, the film's atom first); contacts within 1.17 times their covalent radii and 0.7 Å of both atoms' shortest: Mg–Ir 9.2 per nm² at 2.62–2.63 Å, Ho–Ir 22.9 per nm² at 2.85–2.86 Å", "structure": {"cell_A": [[3.926, 0.0, 0.0], [0.0, 5.552, 0.0], [0.0, 0.0, 38.4]], "symbols": "Hf Ir Ir Ir Hf Ir Ir Ir Hf Ir Ir Ir Hf Ir Ir Ir Hf Ir Ir Ir Ho Mg Ho Mg Ho Mg Ho Mg Ho Mg", "substrate_atoms": 20, "positions_from_the_learned_potential_A": [[3.93, 2.78, 6.65], [0.0, 5.55, 6.67], [1.96, 4.17, 7.89], [1.96, 1.38, 7.89], [3.92, 5.55, 9.35], [0.0, 2.77, 9.3], [1.96, 1.39, 10.71], [1.96, 4.16, 10.72], [0.0, 2.78, 12.11], [0.0, 0.0, 12.11], [1.96, 4.16, 13.5], [1.96, 1.39, 13.5], [3.92, 0.0, 14.89], [0.0, 2.78, 14.9], [1.96, 1.39, 16.26], [1.96, 4.17, 16.27], [3.92, 2.78, 17.68], [0.0, 0.0, 17.69], [1.96, 4.14, 19.04], [1.96, 1.41, 19.03], [0.01, 5.4, 31.57], [1.97, 2.62, 31.75], [0.01, 2.63, 29.12], [1.98, 5.41, 29.05], [0.01, 5.41, 26.45], [1.98, 2.63, 26.45], [0.01, 2.6, 23.93], [1.98, 5.37, 23.64], [3.93, 5.54, 20.58], [1.97, 2.77, 21.28]], "relaxed_positions_A": [[3.93, 2.78, 6.65], [0.0, 5.55, 6.67], [1.96, 4.17, 7.89], [1.96, 1.38, 7.89], [3.92, 5.55, 9.35], [0.0, 2.77, 9.3], [1.96, 1.39, 10.71], [1.96, 4.16, 10.72], [0.0, 2.78, 12.11], [0.0, 0.0, 12.11], [1.96, 4.16, 13.5], [1.96, 1.39, 13.5], [3.93, 0.0, 14.88], [-0.0, 2.78, 14.89], [1.96, 1.39, 16.26], [1.96, 4.17, 16.26], [3.93, 2.78, 17.67], [-0.0, 0.0, 17.68], [1.96, 4.14, 19.03], [1.96, 1.41, 19.03], [0.01, 5.39, 31.53], [1.97, 2.61, 31.7], [0.01, 2.62, 29.08], [1.98, 5.4, 29.0], [0.01, 5.39, 26.4], [1.97, 2.62, 26.4], [0.01, 2.6, 23.93], [1.97, 5.37, 23.61], [3.93, 5.55, 20.54], [1.97, 2.78, 21.27]], "largest_force_eV_per_A": 0.058}, "run_times": ["structure search with the learned potential PET-MAD and D3 (30 atoms): 88 s on 16 vCPUs (Intel Xeon).", "r²SCAN+rVV10 relaxation of a slab in our DFT code, 3 runs (10 to 30 atoms): 48 to 103 s each on 16 vCPUs (AMD EPYC).", "r²SCAN+rVV10 single point of a slab in our DFT code, 3 runs (10 to 30 atoms): 9 to 90 s each on 16 vCPUs (AMD EPYC)."]}